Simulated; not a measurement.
{"material": "amorphous Ti₁O₁.₂₂N₀.₅₂ on 4H-SiC", "family": "amorphous insulators on GaN and silicon carbide", "design": {"channel": "4H-SiC", "host": "Ti", "guest": null, "share": 0.1, "nitrogen": 0.3}, "what": "one periodic stack of amorphous Ti₁O₁.₂₂N₀.₅₂ and 4H-SiC(0001), with two interfaces", "formula": "Ti37C120H24N22O53Si120", "method": "Quenched from the melt with the learned potential PET-MAD, and partly relaxed in r²SCAN with the channel's inner planes held. The barriers use this stack's line-up, HSE06 edges for the channel, and dielectric-dependent PBE0 edges for the vibrating glass. The channel is two mirrored halves, whose backs are capped with hydrogen and face each other across a gap.", "check_against_measurements": {"summary": "Barriers for holes were compared with 18 photoemission values from three groups, mostly of simple oxides on GaN. A change of insulator within one group's values was 0.63 eV off, against 1.03 eV for predicting no change, but among the metal oxides alone it was hardly better than predicting no change. Barriers for electrons failed the same check (1.6 eV off, no better than no change), and oxynitrides, the interface's own dipole and the other properties are unchecked.", "properties": {"barrier for holes": {"bar": "missed, with an error in a change of 0.63 eV, where 0.5 was allowed and predicting no change gives 1.03", "least_change_taken_as_resolved": "0.65 eV"}}, "failed": {"barrier for electrons": "an error in a change of 1.63 eV, against a bar of 0.50 and 1.60 for predicting no change"}}, "known_limit": "Against 12 measured cases on GaN and SiC, ten of this method's conduction edges were within about 0.8 eV, as often high as low. MgO's was about 3 eV too low, and that of an oxide of Al and Ti 1.5 eV too high. So a change in the barrier for electrons between insulators was no better than predicting none.", "caveats": ["By our own rule, a cell is partly crystallised if its cations' strongest Bragg peak is over half a perfect crystal's. Glassy ones have 0.15 to 0.4 of it, and some lie between.", "The hybrid's gaps of these glasses can miss those of real films by about 2 eV either way. Silica's is 9.9 eV against a measured 8.9 (Afanas'ev and Stesmans, 2000), and MgO's barriers on GaN are 2.3 eV for holes and 0.1 for electrons, against a measured 1.2 and 2.8 (Supardan and colleagues, 2019)."], "quench_ps": 13.8, "partly_crystallised": false, "strongest_bragg_peak_of_the_cations": 0.263, "barriers_ev": {"electrons": -0.84, "holes": 0.787}, "r2scan_gap_at_one_k_point_ev": 1.607, "largest_force_left_ev_angstrom": 0.512, "structure_from_learned_potential": {"lattice_angstrom": [[9.228, 5.328, 0.0], [-9.228, 5.328, 0.0], [0.0, 0.0, 42.976]], "sites_fractional": [["Si", 0.005, 0.5055, 0.6383], ["Si", 0.1643, 0.8388, 0.6351], ["Si", 0.9962, 0.9995, 0.6372], ["Si", 0.1663, 0.3354, 0.638], ["Si", 0.3335, 0.6734, 0.638], ["Si", 0.3287, 0.1693, 0.6381], ["Si", 0.5086, 0.507, 0.6397], ["Si", 0.666, 0.84, 0.6376], ["Si", 0.4943, 0.0051, 0.6376], ["Si", 0.6655, 0.3335, 0.638], ["Si", 0.8347, 0.6717, 0.6372], ["Si", 0.833, 0.1722, 0.6382], ["C", 0.1668, 0.6712, 0.6225], ["C", 0.3305, 0.0051, 0.622], ["C", 0.164, 0.1686, 0.623], ["C", 0.3365, 0.5043, 0.6252], ["C", 0.4988, 0.8387, 0.6233], ["C", 0.4985, 0.3356, 0.6241], ["C", 0.6685, 0.673, 0.623], ["C", 0.8326, 0.005, 0.6232], ["C", 0.6649, 0.1677, 0.6227], ["C", 0.8344, 0.5023, 0.6241], ["C", 0.9978, 0.8352, 0.6214], ["C", 0.0013, 0.3377, 0.6233], ["Si", 0.1665, 0.667, 0.5789], ["Si", 0.3332, 0.0013, 0.5787], ["Si", 0.1662, 0.1669, 0.5792], ["Si", 0.3342, 0.5007, 0.5801], ["Si", 0.4998, 0.8344, 0.5793], ["Si", 0.4995, 0.3335, 0.5797], ["Si", 0.6668, 0.6677, 0.5793], ["Si", 0.8331, 0.0009, 0.5793], ["Si", 0.6663, 0.1666, 0.5792], ["Si", 0.8336, 0.5002, 0.5796], ["Si", 0.9993, 0.8335, 0.5784], ["Si", 0.0001, 0.334, 0.5794], ["C", 0.1667, 0.5, 0.5646], ["C", 0.3333, 0.8333, 0.5646], ["C", 0.1667, 1.0, 0.5646], ["C", 0.3333, 0.3333, 0.5646], ["C", 0.5, 0.6667, 0.5646], ["C", 0.5, 0.1667, 0.5646], ["C", 0.6667, 0.5, 0.5646], ["C", 0.8333, 0.8333, 0.5646], ["C", 0.6667, 1.0, 0.5646], ["C", 0.8333, 0.3333, 0.5646], ["C", 0.0, 0.6667, 0.5646], ["C", 0.0, 0.1667, 0.5646], ["Si", 0.1667, 0.5, 0.5205], ["Si", 0.3333, 0.8333, 0.5205], ["Si", 0.1667, 1.0, 0.5205], ["Si", 0.3333, 0.3333, 0.5205], ["Si", 0.5, 0.6667, 0.5205], ["Si", 0.5, 0.1667, 0.5205], ["Si", 0.6667, 0.5, 0.5205], ["Si", 0.8333, 0.8333, 0.5205], ["Si", 0.6667, 1.0, 0.5205], ["Si", 0.8333, 0.3333, 0.5205], ["Si", 0.0, 0.6667, 0.5205], ["Si", 0.0, 0.1667, 0.5205], ["C", 0.1667, 0.6667, 0.5058], ["C", 0.3333, 0.0, 0.5058], ["C", 0.1667, 0.1667, 0.5058], ["C", 0.3333, 0.5, 0.5058], ["C", 0.5, 0.8333, 0.5058], ["C", 0.5, 0.3333, 0.5058], ["C", 0.6667, 0.6667, 0.5058], ["C", 0.8333, 0.0, 0.5058], ["C", 0.6667, 0.1667, 0.5058], ["C", 0.8333, 0.5, 0.5058], ["C", 0.0, 0.8333, 0.5058], ["C", 0.0, 0.3333, 0.5058], ["Si", 0.1667, 0.6667, 0.4619], ["Si", 0.3333, 0.0, 0.4619], ["Si", 0.1667, 0.1667, 0.4619], ["Si", 0.3333, 0.5, 0.4619], ["Si", 0.5, 0.8333, 0.4619], ["Si", 0.5, 0.3333, 0.4619], ["Si", 0.6667, 0.6667, 0.4619], ["Si", 0.8333, 0.0, 0.4619], ["Si", 0.6667, 0.1667, 0.4619], ["Si", 0.8333, 0.5, 0.4619], ["Si", 0.0, 0.8333, 0.4619], ["Si", 0.0, 0.3333, 0.4619], ["C", 1.0, 0.5, 0.4474], ["C", 0.1667, 0.8333, 0.4474], ["C", 0.0, 0.0, 0.4474], ["C", 0.1667, 0.3333, 0.4474], ["C", 0.3333, 0.6667, 0.4474], ["C", 0.3333, 0.1667, 0.4474], ["C", 0.5, 0.5, 0.4474], ["C", 0.6667, 0.8333, 0.4474], ["C", 0.5, 1.0, 0.4474], ["C", 0.6667, 0.3333, 0.4474], ["C", 0.8333, 0.6667, 0.4474], ["C", 0.8333, 0.1667, 0.4474], ["Si", 1.0, 0.5, 0.4033], ["Si", 0.1667, 0.8333, 0.4033], ["Si", 0.0, 0.0, 0.4033], ["Si", 0.1667, 0.3333, 0.4033], ["Si", 0.3333, 0.6667, 0.4033], ["Si", 0.3333, 0.1667, 0.4033], ["Si", 0.5, 0.5, 0.4033], ["Si", 0.6667, 0.8333, 0.4033], ["Si", 0.5, 1.0, 0.4033], ["Si", 0.6667, 0.3333, 0.4033], ["Si", 0.8333, 0.6667, 0.4033], ["Si", 0.8333, 0.1667, 0.4033], ["C", 0.1667, 0.6667, 0.3886], ["C", 0.3333, 0.0, 0.3886], ["C", 0.1667, 0.1667, 0.3886], ["C", 0.3333, 0.5, 0.3886], ["C", 0.5, 0.8333, 0.3886], ["C", 0.5, 0.3333, 0.3886], ["C", 0.6667, 0.6667, 0.3886], ["C", 0.8333, 0.0, 0.3886], ["C", 0.6667, 0.1667, 0.3886], ["C", 0.8333, 0.5, 0.3886], ["C", 0.0, 0.8333, 0.3886], ["C", 0.0, 0.3333, 0.3886], ["H", 0.1667, 0.6667, 0.3637], ["H", 0.3333, 0.0, 0.3637], ["H", 0.1667, 0.1667, 0.3637], ["H", 0.3333, 0.5, 0.3637], ["H", 0.5, 0.8333, 0.3637], ["H", 0.5, 0.3333, 0.3637], ["H", 0.6667, 0.6667, 0.3637], ["H", 0.8333, 0.0, 0.3637], ["H", 0.6667, 0.1667, 0.3637], ["H", 0.8333, 0.5, 0.3637], ["H", 0.0, 0.8333, 0.3637], ["H", 0.0, 0.3333, 0.3637], ["Si", 0.9972, 0.504, 1.0], ["Si", 0.1672, 0.8356, 0.0008], ["Si", 0.9972, 0.0013, 0.0002], ["Si", 0.1642, 0.3325, 0.9993], ["Si", 0.3266, 0.6654, 0.9986], ["Si", 0.3304, 0.1668, 1.0], ["Si", 0.4961, 0.499, 0.9994], ["Si", 0.6664, 0.8286, 0.9964], ["Si", 0.5019, 0.0077, 0.9982], ["Si", 0.6694, 0.3369, 0.0002], ["Si", 0.8358, 0.6698, 0.0013], ["Si", 0.8288, 0.1662, 0.0002], ["C", 0.1646, 0.6675, 0.0151], ["C", 0.3339, 0.0019, 0.0148], ["C", 0.164, 0.1674, 0.0147], ["C", 0.3302, 0.5004, 0.0138], ["C", 0.4995, 0.834, 0.0109], ["C", 0.499, 0.3343, 0.0139], ["C", 0.6642, 0.6652, 0.0139], ["C", 0.8284, 0.9973, 0.0139], ["C", 0.6657, 0.1688, 0.0153], ["C", 0.8333, 0.5027, 0.0158], ["C", 0.0013, 0.8375, 0.0151], ["C", 0.9988, 0.3352, 0.0135], ["Si", 0.1664, 0.6667, 0.0587], ["Si", 0.3338, 0.0005, 0.0585], ["Si", 0.1661, 0.1667, 0.0586], ["Si", 0.3326, 0.5, 0.0582], ["Si", 0.5004, 0.8337, 0.0571], ["Si", 0.4999, 0.3336, 0.0582], ["Si", 0.666, 0.6665, 0.0582], ["Si", 0.8317, 0.9988, 0.0581], ["Si", 0.6661, 0.1667, 0.0586], ["Si", 0.8334, 0.5002, 0.059], ["Si", 0.0005, 0.8343, 0.0588], ["Si", 0.9999, 0.3339, 0.0581], ["C", 0.1667, 0.5, 0.0731], ["C", 0.3333, 0.8333, 0.0731], ["C", 0.1667, 1.0, 0.0731], ["C", 0.3333, 0.3333, 0.0731], ["C", 0.5, 0.6667, 0.0731], ["C", 0.5, 0.1667, 0.0731], ["C", 0.6667, 0.5, 0.0731], ["C", 0.8333, 0.8333, 0.0731], ["C", 0.6667, 1.0, 0.0731], ["C", 0.8333, 0.3333, 0.0731], ["C", 0.0, 0.6667, 0.0731], ["C", 0.0, 0.1667, 0.0731], ["Si", 0.1667, 0.5, 0.1172], ["Si", 0.3333, 0.8333, 0.1172], ["Si", 0.1667, 1.0, 0.1172], ["Si", 0.3333, 0.3333, 0.1172], ["Si", 0.5, 0.6667, 0.1172], ["Si", 0.5, 0.1667, 0.1172], ["Si", 0.6667, 0.5, 0.1172], ["Si", 0.8333, 0.8333, 0.1172], ["Si", 0.6667, 1.0, 0.1172], ["Si", 0.8333, 0.3333, 0.1172], ["Si", 0.0, 0.6667, 0.1172], ["Si", 0.0, 0.1667, 0.1172], ["C", 0.1667, 0.6667, 0.1319], ["C", 0.3333, 0.0, 0.1319], ["C", 0.1667, 0.1667, 0.1319], ["C", 0.3333, 0.5, 0.1319], ["C", 0.5, 0.8333, 0.1319], ["C", 0.5, 0.3333, 0.1319], ["C", 0.6667, 0.6667, 0.1319], ["C", 0.8333, 0.0, 0.1319], ["C", 0.6667, 0.1667, 0.1319], ["C", 0.8333, 0.5, 0.1319], ["C", 0.0, 0.8333, 0.1319], ["C", 0.0, 0.3333, 0.1319], ["Si", 0.1667, 0.6667, 0.1758], ["Si", 0.3333, 0.0, 0.1758], ["Si", 0.1667, 0.1667, 0.1758], ["Si", 0.3333, 0.5, 0.1758], ["Si", 0.5, 0.8333, 0.1758], ["Si", 0.5, 0.3333, 0.1758], ["Si", 0.6667, 0.6667, 0.1758], ["Si", 0.8333, 0.0, 0.1758], ["Si", 0.6667, 0.1667, 0.1758], ["Si", 0.8333, 0.5, 0.1758], ["Si", 0.0, 0.8333, 0.1758], ["Si", 0.0, 0.3333, 0.1758], ["C", 1.0, 0.5, 0.1903], ["C", 0.1667, 0.8333, 0.1903], ["C", 0.0, 0.0, 0.1903], ["C", 0.1667, 0.3333, 0.1903], ["C", 0.3333, 0.6667, 0.1903], ["C", 0.3333, 0.1667, 0.1903], ["C", 0.5, 0.5, 0.1903], ["C", 0.6667, 0.8333, 0.1903], ["C", 0.5, 1.0, 0.1903], ["C", 0.6667, 0.3333, 0.1903], ["C", 0.8333, 0.6667, 0.1903], ["C", 0.8333, 0.1667, 0.1903], ["Si", 1.0, 0.5, 0.2344], ["Si", 0.1667, 0.8333, 0.2344], ["Si", 0.0, 0.0, 0.2344], ["Si", 0.1667, 0.3333, 0.2344], ["Si", 0.3333, 0.6667, 0.2344], ["Si", 0.3333, 0.1667, 0.2344], ["Si", 0.5, 0.5, 0.2344], ["Si", 0.6667, 0.8333, 0.2344], ["Si", 0.5, 1.0, 0.2344], ["Si", 0.6667, 0.3333, 0.2344], ["Si", 0.8333, 0.6667, 0.2344], ["Si", 0.8333, 0.1667, 0.2344], ["C", 0.1667, 0.6667, 0.249], ["C", 0.3333, 0.0, 0.249], ["C", 0.1667, 0.1667, 0.249], ["C", 0.3333, 0.5, 0.249], ["C", 0.5, 0.8333, 0.249], ["C", 0.5, 0.3333, 0.249], ["C", 0.6667, 0.6667, 0.249], ["C", 0.8333, 0.0, 0.249], ["C", 0.6667, 0.1667, 0.249], ["C", 0.8333, 0.5, 0.249], ["C", 0.0, 0.8333, 0.249], ["C", 0.0, 0.3333, 0.249], ["H", 0.1667, 0.6667, 0.2739], ["H", 0.3333, 0.0, 0.2739], ["H", 0.1667, 0.1667, 0.2739], ["H", 0.3333, 0.5, 0.2739], ["H", 0.5, 0.8333, 0.2739], ["H", 0.5, 0.3333, 0.2739], ["H", 0.6667, 0.6667, 0.2739], ["H", 0.8333, 0.0, 0.2739], ["H", 0.6667, 0.1667, 0.2739], ["H", 0.8333, 0.5, 0.2739], ["H", 0.0, 0.8333, 0.2739], ["H", 0.0, 0.3333, 0.2739], ["N", 0.4741, 0.0217, 0.6772], ["Ti", 0.9783, 0.5852, 0.8204], ["N", 0.8311, 0.1899, 0.6781], ["Ti", 0.3285, 0.0169, 0.7009], ["O", 0.6136, 0.0408, 0.8996], ["Ti", 0.9586, 0.3505, 0.7081], ["O", 0.7188, 0.3656, 0.9035], ["O", 0.0325, 0.4575, 0.8467], ["N", 0.8253, 0.1656, 0.9605], ["O", 0.4913, 0.7282, 0.9035], ["O", 0.7121, 0.8095, 0.7986], ["O", 0.8647, 0.4086, 0.7984], ["Ti", 0.0344, 0.703, 0.7563], ["O", 0.5737, 0.6134, 0.8454], ["O", 0.3066, 0.1597, 0.6769], ["O", 0.3479, 0.5607, 0.7913], ["Ti", 0.2125, 0.049, 0.7677], ["Ti", 0.1998, 0.6705, 0.7075], ["O", 0.5228, 0.3206, 0.8516], ["O", 0.6336, 0.4197, 0.7306], ["N", 0.5102, 0.0404, 0.9583], ["O", 0.0894, 0.3431, 0.7983], ["N", 0.1809, 0.8367, 0.9606], ["O", 0.6, 0.6764, 0.7307], ["O", 0.5765, 0.2013, 0.7812], ["Ti", 0.3912, 0.1351, 0.862], ["O", 0.3549, 0.7025, 0.8447], ["O", 0.3047, 0.614, 0.7351], ["Ti", 0.82, 0.52, 0.9381], ["O", 0.4761, 0.4934, 0.9609], ["O", 0.5472, 0.52, 0.6768], ["N", 0.0415, 0.5426, 0.7357], ["O", 0.2201, 0.9065, 0.7893], ["O", 0.3596, 0.3781, 0.7361], ["Ti", 0.1555, 0.501, 0.764], ["Ti", 0.4639, 0.8647, 0.8848], ["N", 0.1514, 0.1984, 0.9077], ["O", 0.1621, 0.3178, 0.9605], ["O", 0.161, 0.8498, 0.6735], ["Ti", 0.667, 0.1699, 0.6985], ["N", 0.8903, 0.7139, 0.7321], ["Ti", 0.8638, 0.8323, 0.9342], ["Ti", 0.3412, 0.0118, 0.9392], ["O", 0.91, 0.8469, 0.8512], ["N", 0.867, 0.9999, 0.9055], ["O", 0.0315, 0.5145, 0.6767], ["O", 0.9708, 0.1338, 0.8481], ["Ti", 0.6934, 0.58, 0.7086], ["O", 0.844, 0.6802, 0.6754], ["Ti", 0.16, 0.1972, 0.8228], ["Ti", 0.4551, 0.5473, 0.7589], ["Ti", 0.3127, 0.8352, 0.8157], ["O", 0.8273, 0.9602, 0.7328], ["O", 0.3851, 0.131, 0.7373], ["Ti", 0.171, 0.688, 0.9381], ["O", 0.9973, 0.5258, 0.9613], ["O", 0.0289, 0.8773, 0.906], ["O", 0.6604, 0.848, 0.6755], ["Ti", 0.2228, 0.5103, 0.8292], ["O", 0.0953, 0.7423, 0.849], ["N", 0.7361, 0.6543, 0.9069], ["N", 0.1811, 0.8323, 0.7273], ["N", 0.694, 0.3511, 0.9607], ["Ti", 0.5592, 0.6273, 0.9257], ["N", 0.5871, 0.9934, 0.7315], ["O", 0.4008, 0.9697, 0.8502], ["N", 0.8501, 0.6829, 0.9617], ["O", 0.3882, 0.1323, 0.9037], ["O", 0.9235, 0.7012, 0.7954], ["Ti", 0.0113, 0.8587, 0.7044], ["O", 0.3265, 0.6883, 0.6755], ["Ti", 0.6922, 0.1922, 0.9359], ["O", 0.988, 0.5902, 0.9056], ["O", 0.6739, 0.8019, 0.9577], ["Ti", 0.6104, 0.0502, 0.7733], ["Ti", 0.8741, 0.3896, 0.881], ["O", 0.7935, 0.2856, 0.729], ["Ti", 0.9619, 0.1019, 0.7563], ["N", 0.1451, 0.6326, 0.795], ["Ti", 0.9574, 0.7211, 0.8763], ["Ti", 0.2023, 0.2509, 0.7117], ["Ti", 0.6473, 0.8672, 0.7172], ["Ti", 0.8957, 0.2762, 0.8152], ["O", 0.2614, 0.3807, 0.8437], ["N", 0.2043, 0.0946, 0.8498], ["N", 0.0307, 0.0311, 0.7903], ["Ti", 0.6103, 0.5009, 0.8695], ["O", 0.6651, 0.3237, 0.6757], ["O", 0.3037, 0.8319, 0.9089], ["N", 0.3183, 0.1628, 0.9601], ["O", 0.9872, 0.9789, 0.6744], ["O", 0.3109, 0.2177, 0.7892], ["O", 0.7762, 0.2316, 0.8503], ["Ti", 0.9774, 0.1705, 0.9333], ["Ti", 0.3112, 0.2987, 0.9335], ["O", 0.6389, 0.9096, 0.8537], ["O", 0.8203, 0.5475, 0.8549], ["Ti", 0.8914, 0.8476, 0.8096], ["O", 0.8119, 0.1251, 0.7844], ["N", 0.4852, 0.8795, 0.7964], ["Ti", 0.0468, 0.0436, 0.8811], ["N", 0.066, 0.2916, 0.7353], ["N", 0.8982, 0.259, 0.9046], ["O", 0.5492, 0.4823, 0.7814], ["O", 0.4613, 0.4487, 0.9033], ["Ti", 0.7943, 0.0833, 0.877], ["O", 0.1619, 0.3276, 0.6762], ["Ti", 0.5082, 0.308, 0.7628], ["O", 0.2988, 0.6513, 0.9604], ["O", 0.9808, 0.0001, 0.9618], ["N", 0.1085, 0.06, 0.7298], ["Ti", 0.5597, 0.77, 0.8252]]}, "structure_after_r2scan": {"lattice_angstrom": [[9.228, 5.328, 0.0], [-9.228, 5.328, 0.0], [0.0, 0.0, 42.976]], "sites_fractional": [["Si", 0.0006, 0.5012, 0.6379], ["Si", 0.1647, 0.8324, 0.637], ["Si", 0.9946, 0.992, 0.639], ["Si", 0.1615, 0.3319, 0.6384], ["Si", 0.3295, 0.6679, 0.6387], ["Si", 0.3284, 0.1696, 0.6374], ["Si", 0.5019, 0.5021, 0.6383], ["Si", 0.6631, 0.8335, 0.6375], ["Si", 0.4946, 0.0046, 0.6385], ["Si", 0.6648, 0.3358, 0.6379], ["Si", 0.8318, 0.668, 0.6367], ["Si", 0.8298, 0.167, 0.6378], ["C", 0.1649, 0.6671, 0.6228], ["C", 0.3288, 0.0021, 0.623], ["C", 0.1607, 0.165, 0.624], ["C", 0.3319, 0.5002, 0.625], ["C", 0.4967, 0.8359, 0.6242], ["C", 0.4974, 0.3337, 0.6234], ["C", 0.6652, 0.6685, 0.6227], ["C", 0.8314, 0.9996, 0.624], ["C", 0.6634, 0.1681, 0.6234], ["C", 0.8324, 0.5006, 0.6235], ["C", 0.999, 0.8311, 0.6224], ["C", 0.9976, 0.3334, 0.6232], ["Si", 0.166, 0.6666, 0.579], ["Si", 0.3325, 0.0003, 0.579], ["Si", 0.1653, 0.1661, 0.5795], ["Si", 0.3332, 0.5, 0.5799], ["Si", 0.4993, 0.8339, 0.5796], ["Si", 0.4994, 0.3331, 0.5793], ["Si", 0.6663, 0.667, 0.579], ["Si", 0.8332, 0.9999, 0.5795], ["Si", 0.6659, 0.1667, 0.5793], ["Si", 0.8335, 0.5, 0.5793], ["Si", 1.0, 0.8329, 0.5789], ["Si", 0.9995, 0.3333, 0.5792], ["C", 0.1667, 0.5, 0.5646], ["C", 0.3333, 0.8333, 0.5646], ["C", 0.1667, 1.0, 0.5646], ["C", 0.3333, 0.3333, 0.5646], ["C", 0.5, 0.6667, 0.5646], ["C", 0.5, 0.1667, 0.5646], ["C", 0.6667, 0.5, 0.5646], ["C", 0.8333, 0.8333, 0.5646], ["C", 0.6667, 1.0, 0.5646], ["C", 0.8333, 0.3333, 0.5646], ["C", 0.0, 0.6667, 0.5646], ["C", 0.0, 0.1667, 0.5646], ["Si", 0.1667, 0.5, 0.5205], ["Si", 0.3333, 0.8333, 0.5205], ["Si", 0.1667, 1.0, 0.5205], ["Si", 0.3333, 0.3333, 0.5205], ["Si", 0.5, 0.6667, 0.5205], ["Si", 0.5, 0.1667, 0.5205], ["Si", 0.6667, 0.5, 0.5205], ["Si", 0.8333, 0.8333, 0.5205], ["Si", 0.6667, 1.0, 0.5205], ["Si", 0.8333, 0.3333, 0.5205], ["Si", 0.0, 0.6667, 0.5205], ["Si", 0.0, 0.1667, 0.5205], ["C", 0.1667, 0.6667, 0.5058], ["C", 0.3333, 0.0, 0.5058], ["C", 0.1667, 0.1667, 0.5058], ["C", 0.3333, 0.5, 0.5058], ["C", 0.5, 0.8333, 0.5058], ["C", 0.5, 0.3333, 0.5058], ["C", 0.6667, 0.6667, 0.5058], ["C", 0.8333, 0.0, 0.5058], ["C", 0.6667, 0.1667, 0.5058], ["C", 0.8333, 0.5, 0.5058], ["C", 0.0, 0.8333, 0.5058], ["C", 0.0, 0.3333, 0.5058], ["Si", 0.1667, 0.6667, 0.4619], ["Si", 0.3333, 0.0, 0.4619], ["Si", 0.1667, 0.1667, 0.4619], ["Si", 0.3333, 0.5, 0.4619], ["Si", 0.5, 0.8333, 0.4619], ["Si", 0.5, 0.3333, 0.4619], ["Si", 0.6667, 0.6667, 0.4619], ["Si", 0.8333, 0.0, 0.4619], ["Si", 0.6667, 0.1667, 0.4619], ["Si", 0.8333, 0.5, 0.4619], ["Si", 0.0, 0.8333, 0.4619], ["Si", 0.0, 0.3333, 0.4619], ["C", 1.0, 0.5, 0.4474], ["C", 0.1667, 0.8333, 0.4474], ["C", 0.0, 0.0, 0.4474], ["C", 0.1667, 0.3333, 0.4474], ["C", 0.3333, 0.6667, 0.4474], ["C", 0.3333, 0.1667, 0.4474], ["C", 0.5, 0.5, 0.4474], ["C", 0.6667, 0.8333, 0.4474], ["C", 0.5, 1.0, 0.4474], ["C", 0.6667, 0.3333, 0.4474], ["C", 0.8333, 0.6667, 0.4474], ["C", 0.8333, 0.1667, 0.4474], ["Si", 1.0, 0.5, 0.4033], ["Si", 0.1667, 0.8333, 0.4033], ["Si", 0.0, 0.0, 0.4033], ["Si", 0.1667, 0.3333, 0.4033], ["Si", 0.3333, 0.6667, 0.4033], ["Si", 0.3333, 0.1667, 0.4033], ["Si", 0.5, 0.5, 0.4033], ["Si", 0.6667, 0.8333, 0.4033], ["Si", 0.5, 1.0, 0.4033], ["Si", 0.6667, 0.3333, 0.4033], ["Si", 0.8333, 0.6667, 0.4033], ["Si", 0.8333, 0.1667, 0.4033], ["C", 0.1667, 0.6667, 0.3886], ["C", 0.3333, 0.0, 0.3886], ["C", 0.1667, 0.1667, 0.3886], ["C", 0.3333, 0.5, 0.3886], ["C", 0.5, 0.8333, 0.3886], ["C", 0.5, 0.3333, 0.3886], ["C", 0.6667, 0.6667, 0.3886], ["C", 0.8333, 0.0, 0.3886], ["C", 0.6667, 0.1667, 0.3886], ["C", 0.8333, 0.5, 0.3886], ["C", 0.0, 0.8333, 0.3886], ["C", 0.0, 0.3333, 0.3886], ["H", 0.1667, 0.6667, 0.3637], ["H", 0.3333, 0.0, 0.3637], ["H", 0.1667, 0.1667, 0.3637], ["H", 0.3333, 0.5, 0.3637], ["H", 0.5, 0.8333, 0.3637], ["H", 0.5, 0.3333, 0.3637], ["H", 0.6667, 0.6667, 0.3637], ["H", 0.8333, 0.0, 0.3637], ["H", 0.6667, 0.1667, 0.3637], ["H", 0.8333, 0.5, 0.3637], ["H", 0.0, 0.8333, 0.3637], ["H", 0.0, 0.3333, 0.3637], ["Si", 0.0022, 0.5018, 0.0004], ["Si", 0.1719, 0.8329, 0.0005], ["Si", 0.0015, 0.9987, 0.0005], ["Si", 0.1683, 0.3303, 0.9994], ["Si", 0.3308, 0.6623, 0.999], ["Si", 0.3352, 0.1651, 0.9999], ["Si", 0.4999, 0.4973, 1.0], ["Si", 0.6719, 0.8254, 0.9961], ["Si", 0.5073, 0.0051, 0.9983], ["Si", 0.6739, 0.3345, 0.9998], ["Si", 0.8397, 0.6663, 0.0015], ["Si", 0.834, 0.1638, 0.9996], ["C", 0.1689, 0.6657, 0.0154], ["C", 0.3382, 0.0002, 0.0145], ["C", 0.168, 0.1653, 0.0145], ["C", 0.3337, 0.4979, 0.0141], ["C", 0.5041, 0.8316, 0.0106], ["C", 0.5031, 0.3324, 0.0137], ["C", 0.6682, 0.663, 0.0141], ["C", 0.8326, 0.9953, 0.0136], ["C", 0.6706, 0.167, 0.015], ["C", 0.8371, 0.4999, 0.0158], ["C", 0.0053, 0.8351, 0.015], ["C", 0.0026, 0.333, 0.0133], ["Si", 0.1669, 0.6665, 0.0588], ["Si", 0.3344, 0.0002, 0.0584], ["Si", 0.1667, 0.1663, 0.0585], ["Si", 0.3328, 0.4994, 0.0583], ["Si", 0.5012, 0.8332, 0.0571], ["Si", 0.5008, 0.3331, 0.0582], ["Si", 0.6666, 0.6661, 0.0582], ["Si", 0.8322, 0.9984, 0.058], ["Si", 0.6671, 0.1666, 0.0585], ["Si", 0.8338, 0.4997, 0.059], ["Si", 0.0012, 0.8339, 0.0588], ["Si", 0.0005, 0.3334, 0.0581], ["C", 0.1667, 0.5, 0.0731], ["C", 0.3333, 0.8333, 0.0731], ["C", 0.1667, 1.0, 0.0731], ["C", 0.3333, 0.3333, 0.0731], ["C", 0.5, 0.6667, 0.0731], ["C", 0.5, 0.1667, 0.0731], ["C", 0.6667, 0.5, 0.0731], ["C", 0.8333, 0.8333, 0.0731], ["C", 0.6667, 1.0, 0.0731], ["C", 0.8333, 0.3333, 0.0731], ["C", 0.0, 0.6667, 0.0731], ["C", 0.0, 0.1667, 0.0731], ["Si", 0.1667, 0.5, 0.1172], ["Si", 0.3333, 0.8333, 0.1172], ["Si", 0.1667, 1.0, 0.1172], ["Si", 0.3333, 0.3333, 0.1172], ["Si", 0.5, 0.6667, 0.1172], ["Si", 0.5, 0.1667, 0.1172], ["Si", 0.6667, 0.5, 0.1172], ["Si", 0.8333, 0.8333, 0.1172], ["Si", 0.6667, 1.0, 0.1172], ["Si", 0.8333, 0.3333, 0.1172], ["Si", 0.0, 0.6667, 0.1172], ["Si", 0.0, 0.1667, 0.1172], ["C", 0.1667, 0.6667, 0.1319], ["C", 0.3333, 0.0, 0.1319], ["C", 0.1667, 0.1667, 0.1319], ["C", 0.3333, 0.5, 0.1319], ["C", 0.5, 0.8333, 0.1319], ["C", 0.5, 0.3333, 0.1319], ["C", 0.6667, 0.6667, 0.1319], ["C", 0.8333, 0.0, 0.1319], ["C", 0.6667, 0.1667, 0.1319], ["C", 0.8333, 0.5, 0.1319], ["C", 0.0, 0.8333, 0.1319], ["C", 0.0, 0.3333, 0.1319], ["Si", 0.1667, 0.6667, 0.1758], ["Si", 0.3333, 0.0, 0.1758], ["Si", 0.1667, 0.1667, 0.1758], ["Si", 0.3333, 0.5, 0.1758], ["Si", 0.5, 0.8333, 0.1758], ["Si", 0.5, 0.3333, 0.1758], ["Si", 0.6667, 0.6667, 0.1758], ["Si", 0.8333, 0.0, 0.1758], ["Si", 0.6667, 0.1667, 0.1758], ["Si", 0.8333, 0.5, 0.1758], ["Si", 0.0, 0.8333, 0.1758], ["Si", 0.0, 0.3333, 0.1758], ["C", 1.0, 0.5, 0.1903], ["C", 0.1667, 0.8333, 0.1903], ["C", 0.0, 0.0, 0.1903], ["C", 0.1667, 0.3333, 0.1903], ["C", 0.3333, 0.6667, 0.1903], ["C", 0.3333, 0.1667, 0.1903], ["C", 0.5, 0.5, 0.1903], ["C", 0.6667, 0.8333, 0.1903], ["C", 0.5, 1.0, 0.1903], ["C", 0.6667, 0.3333, 0.1903], ["C", 0.8333, 0.6667, 0.1903], ["C", 0.8333, 0.1667, 0.1903], ["Si", 1.0, 0.5, 0.2344], ["Si", 0.1667, 0.8333, 0.2344], ["Si", 0.0, 0.0, 0.2344], ["Si", 0.1667, 0.3333, 0.2344], ["Si", 0.3333, 0.6667, 0.2344], ["Si", 0.3333, 0.1667, 0.2344], ["Si", 0.5, 0.5, 0.2344], ["Si", 0.6667, 0.8333, 0.2344], ["Si", 0.5, 1.0, 0.2344], ["Si", 0.6667, 0.3333, 0.2344], ["Si", 0.8333, 0.6667, 0.2344], ["Si", 0.8333, 0.1667, 0.2344], ["C", 0.1667, 0.6667, 0.249], ["C", 0.3333, 0.0, 0.249], ["C", 0.1667, 0.1667, 0.249], ["C", 0.3333, 0.5, 0.249], ["C", 0.5, 0.8333, 0.249], ["C", 0.5, 0.3333, 0.249], ["C", 0.6667, 0.6667, 0.249], ["C", 0.8333, 0.0, 0.249], ["C", 0.6667, 0.1667, 0.249], ["C", 0.8333, 0.5, 0.249], ["C", 0.0, 0.8333, 0.249], ["C", 0.0, 0.3333, 0.249], ["H", 0.1667, 0.6667, 0.2739], ["H", 0.3333, 0.0, 0.2739], ["H", 0.1667, 0.1667, 0.2739], ["H", 0.3333, 0.5, 0.2739], ["H", 0.5, 0.8333, 0.2739], ["H", 0.5, 0.3333, 0.2739], ["H", 0.6667, 0.6667, 0.2739], ["H", 0.8333, 0.0, 0.2739], ["H", 0.6667, 0.1667, 0.2739], ["H", 0.8333, 0.5, 0.2739], ["H", 0.0, 0.8333, 0.2739], ["H", 0.0, 0.3333, 0.2739], ["N", 0.4788, 0.0287, 0.6788], ["Ti", 0.0193, 0.5863, 0.821], ["N", 0.818, 0.1754, 0.6777], ["Ti", 0.3221, 0.0224, 0.6983], ["O", 0.6335, 0.0304, 0.8993], ["Ti", 0.9576, 0.3347, 0.7059], ["O", 0.7354, 0.3522, 0.9026], ["O", 0.0554, 0.4458, 0.8447], ["N", 0.8344, 0.1609, 0.9596], ["O", 0.5094, 0.7135, 0.9049], ["O", 0.7265, 0.7798, 0.7982], ["O", 0.8993, 0.4187, 0.7932], ["Ti", 0.9573, 0.5976, 0.7536], ["O", 0.5957, 0.5918, 0.8474], ["O", 0.3157, 0.1696, 0.6766], ["O", 0.4022, 0.5611, 0.7924], ["Ti", 0.1988, 0.9861, 0.7659], ["Ti", 0.1928, 0.6737, 0.7076], ["O", 0.5422, 0.2991, 0.8526], ["O", 0.5356, 0.362, 0.7318], ["N", 0.5205, 0.0388, 0.9583], ["O", 0.1194, 0.3407, 0.7962], ["N", 0.1896, 0.8321, 0.9603], ["O", 0.5796, 0.6417, 0.734], ["O", 0.601, 0.1657, 0.7848], ["Ti", 0.4068, 0.1148, 0.8614], ["O", 0.3797, 0.6813, 0.8462], ["O", 0.3328, 0.6982, 0.7369], ["Ti", 0.8331, 0.5137, 0.9378], ["O", 0.482, 0.4902, 0.9614], ["O", 0.5249, 0.5046, 0.6762], ["N", 0.074, 0.5108, 0.7347], ["O", 0.2719, 0.9109, 0.7941], ["O", 0.3005, 0.3958, 0.7418], ["Ti", 0.2287, 0.5395, 0.7621], ["Ti", 0.4856, 0.8541, 0.886], ["N", 0.1648, 0.1904, 0.9079], ["O", 0.1695, 0.3135, 0.9604], ["O", 0.1731, 0.8363, 0.6768], ["Ti", 0.6659, 0.1352, 0.7031], ["N", 0.8257, 0.6043, 0.7288], ["Ti", 0.8833, 0.829, 0.9346], ["Ti", 0.3503, 0.0055, 0.9393], ["O", 0.9263, 0.8299, 0.8513], ["N", 0.8839, 0.9916, 0.9049], ["O", 0.0181, 0.5056, 0.6764], ["O", 0.9913, 0.1156, 0.8478], ["Ti", 0.6583, 0.4887, 0.7014], ["O", 0.83, 0.6674, 0.675], ["Ti", 0.1776, 0.1747, 0.8205], ["Ti", 0.4842, 0.4989, 0.7621], ["Ti", 0.3456, 0.8213, 0.8171], ["O", 0.8384, 0.8733, 0.7294], ["O", 0.3833, 0.0709, 0.7387], ["Ti", 0.1818, 0.6821, 0.9379], ["O", 0.0051, 0.5226, 0.9619], ["O", 0.0435, 0.8677, 0.9062], ["O", 0.6545, 0.8289, 0.6756], ["Ti", 0.2486, 0.4924, 0.8277], ["O", 0.1179, 0.7328, 0.8502], ["N", 0.7575, 0.6392, 0.9069], ["N", 0.0984, 0.7808, 0.7346], ["N", 0.7032, 0.3459, 0.96], ["Ti", 0.5802, 0.6171, 0.9261], ["N", 0.6385, 0.9809, 0.7329], ["O", 0.4254, 0.9517, 0.8521], ["N", 0.8578, 0.6751, 0.9618], ["O", 0.3988, 0.1112, 0.9025], ["O", 0.9503, 0.6866, 0.7936], ["Ti", 0.9565, 0.8062, 0.7077], ["O", 0.3154, 0.6727, 0.6764], ["Ti", 0.7012, 0.1843, 0.9354], ["O", 0.0049, 0.582, 0.906], ["O", 0.6869, 0.7962, 0.9576], ["Ti", 0.6433, 0.0244, 0.7759], ["Ti", 0.8869, 0.3728, 0.8782], ["O", 0.7891, 0.2953, 0.7265], ["Ti", 0.9592, 0.0443, 0.7517], ["N", 0.1892, 0.6249, 0.7981], ["Ti", 0.9714, 0.7072, 0.877], ["Ti", 0.1841, 0.2445, 0.713], ["Ti", 0.645, 0.8209, 0.7171], ["Ti", 0.926, 0.2795, 0.8103], ["O", 0.2825, 0.3566, 0.8409], ["N", 0.2203, 0.0765, 0.8488], ["N", 0.0388, 0.9957, 0.7892], ["Ti", 0.6296, 0.4781, 0.8716], ["O", 0.6667, 0.3461, 0.6766], ["O", 0.3241, 0.8208, 0.9101], ["N", 0.3299, 0.1611, 0.9596], ["O", 0.99, 0.9599, 0.6759], ["O", 0.3133, 0.1791, 0.786], ["O", 0.8035, 0.2227, 0.8467], ["Ti", 0.9882, 0.1646, 0.9321], ["Ti", 0.3199, 0.2987, 0.9348], ["O", 0.6623, 0.89, 0.8548], ["O", 0.844, 0.5328, 0.8544], ["Ti", 0.9048, 0.8212, 0.8098], ["O", 0.8418, 0.1095, 0.7852], ["N", 0.5184, 0.8614, 0.7988], ["Ti", 0.0668, 0.0356, 0.8809], ["N", 0.0117, 0.2156, 0.7293], ["N", 0.9184, 0.2512, 0.9025], ["O", 0.5647, 0.42, 0.7875], ["O", 0.4808, 0.4338, 0.9045], ["Ti", 0.8158, 0.0701, 0.8742], ["O", 0.1478, 0.3253, 0.6769], ["Ti", 0.5005, 0.2462, 0.7688], ["O", 0.3025, 0.6421, 0.9611], ["O", 0.9903, 0.9941, 0.9618], ["N", 0.124, 0.0516, 0.7298], ["Ti", 0.5795, 0.7435, 0.8267]]}, "definitions": "The barrier for holes is the channel's valence edge less the insulator's, and that for electrons is the insulator's conduction edge less the channel's. By our own rule, the glass's valence edge passes over one filled level for every 20 anions, which in oxides usually puts it 0.2 to 0.7 eV under the highest, and with nitrogen can put it further. Its conduction edge passes over up to as many empty levels that are spread over fewer than ten atoms.", "run_times": ["r²SCAN and HSE06 on the channel's crystal (8 atoms): 8 s on 16 vCPUs (Intel Xeon).", "melt, quench and vibrations of the glass with PET-MAD, 6 runs (107 atoms): 1,959 to 2,448 s each on 4 vCPUs (AMD EPYC).", "r²SCAN relaxation of the glass in the DFT code, 6 runs (107 atoms): 174 to 356 s each on 16 vCPUs (AMD EPYC).", "levels of the glass in the DFT code, once with HSE06 and twice with dielectric-dependent PBE0, 6 runs (107 atoms): 289 to 565 s each on 16 vCPUs (AMD EPYC).", "melt and quench of the insulator on the channel with PET-MAD, 10 runs (280 atoms): 668 to 1,707 s each on 16 vCPUs (AMD EPYC, Intel Xeon).", "r²SCAN relaxation of the stack in the DFT code, 10 runs (376 atoms): 231 to 382 s each on 16 vCPUs (AMD EPYC, Intel Xeon)."]}